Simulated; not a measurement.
{"material": "TiAl₂ on β-Ga₂O₃(100)", "family": "contacts to zinc oxide and gallium oxide", "design": {"semiconductor": "beta-Ga2O3", "face": "(100)", "contact": "TiAl2"}, "name": "TiAl₂ on β-Ga₂O₃(100)", "semiconductor": "beta-Ga2O3", "semiconductor_face": "(100)", "contact": "TiAl2", "contact_structure": "relaxed from COD 1528043", "contact_space_group": "Cmmm", "spin": "none, so any magnetic order is left out", "terminating_element": null, "segregated_element": null, "method": "Periodic cells of alternating semiconductor and contact, each with two interfaces and its own orientation of the contact, which takes the strain. The learned potential PET-MAD chose each cell's endings and arrangement. The DFT code then relaxed all but the semiconductor's middle in r²SCAN (PAW, 480 eV). A barrier joins r²SCAN's Fermi level to the bulk's HSE06 band edges through the electrostatic potential in that middle. It and the interface energy are means of the cell's two interfaces. The interface energy is against the bulk semiconductor and the strained contact, whose strain energy is the learned potential's, at the chemical potentials given, which are in the middle of any range that is left free, and against the pure element for any added atoms. That with no reservoir has each cell at the potentials that favour it least, of those that the two crystals allow. A relaxation has settled once its forces are under 0.12 eV/Å and the next step promises under 0.03 eV, or once they are under 0.35 eV/Å and two steps have gained under 0.03 eV.", "check_against_measurements": {"summary": "This method failed its comparison with measurements on such contacts. Against published electron barriers of 28 contacts on ZnO and β-Ga₂O₃, it was 0.57 eV off (root mean square), and 0.28 eV too low on average. The difference between two contacts was 0.75 eV off, which is worse than the 0.25 eV of predicting none, as it makes barriers vary with the metal far more than measured ones do. Compounds and interface energies are unchecked. That comparison came before the search was made to favour stoichiometric faces, and a rerun of most of its cases was still worse than predicting none. The calculated gaps of ZnO and β-Ga₂O₃ are only 2.50 and 4.19 eV, against a measured 3.35 (as quoted in Allen's thesis, University of Canterbury, 2008) and 4.88 (as quoted by Mock et al., Physical Review B 96, 245205, 2017), so hole barriers are probably too low. So these values are this method's, and aren't known to be a real contact's.", "properties": {}}, "notes": ["every interface is clean and at 0 K; the search lets the outer 3 to 4 Å of each crystal mix, which for a reactive metal can take up most or all of the contact, as that may be only 11 Å thick", "the search is short and can miss the lowest arrangement, and the barriers have no image lowering or band bending", "the k-mesh is shifted to leave out the zone's centre, so states at a band's very edge aren't sampled; a negative barrier means that the Fermi level lies in the band, and its size is rough", "in choosing the cells, any more or less O than a stoichiometric face has was priced at whichever end of the semiconductor's range of chemical potentials favours it least"], "caution": "Some of these results are doubtful; see the notes after them.", "electron_barrier_eV": 0.0, "hole_barrier_eV": 4.18, "hse06_band_gap_eV": 4.19, "interface_energy_J_per_m2": -2.13, "interface_energy_with_no_reservoir_J_per_m2": 0.03, "values_are": "means over the cells", "cells_without_a_result": 0, "barrier_standard_error_eV": 0.16, "barrier_standard_error_is": "from the 0.27 eV by which such a contact's cells usually scatter", "chemical_potentials_against_the_elements_eV": {"Ga": -2.61, "O": -1.74, "Ti": -0.71, "Al": -0.36}, "cells": [{"contact_face": "(130)", "contact_strains_percent": [6.1, -1.1], "area_angstrom2": 70.6, "formula": "Al41Ga70O112Ti19", "electron_barrier_eV": 0.04, "hole_barrier_eV": 4.14, "interface_energy_J_per_m2": -1.72, "rough_electron_barriers_at_the_semiconductors_upper_and_lower_faces_from_the_field_in_its_middle_eV": [0.13, -0.05], "k_mesh": [4, 4, 1], "largest_force_eV_per_angstrom": 0.091, "relaxation_settled": true, "thickest_mixed_layer_angstrom": 2.5, "contact_atoms": 60, "contact_atoms_over_3.6_angstrom_from_the_semiconductors": 28, "structure_from_the_learned_potential": {"lattice_angstrom": [[6.077, 5.808, 0.0], [-6.077, 5.808, 0.0], [2.321, 0.81, 41.574]], "species": ["Al", "Al", "Al", "Al", "Al", "Al", "Ti", "Ti", "Ti", "Al", "Ti", "Al", "Al", "Al", "O", "O", "O", "Ga", "Ga", "O", "O", "Al", "Al", "O", "Al", "Al", "O", "O", "O", "Ga", "O", "O", "O", "O", "O", "Ga", "O", "O", "Ga", "Ga", "Ga", "Ga", "Ga", "Ga", "O", "O", "O", "O", "O", "O", "O", "O", "Ga", "Ga", "Ga", "Ga", "Ga", "Ga", "Ga", "Ga", "O", "O", "O", "O", "O", "O", "O", "O", "O", "O", "O", "O", "O", "O", "O", "O", "Ga", "Ga", "Ga", "Ga", "Ga", "Ga", "Ga", "Ga", "O", "O", "O", "O", "O", "O", "O", "O", "Ga", "Ga", "Ga", "Ga", "Ga", "Ga", "Ga", "Ga", "O", "O", "O", "O", "O", "O", "O", "O", "O", "O", "O", "O", "O", "O", "O", "O", "Ga", "Ga", "Ga", "Ga", "Ga", "Ga", "Ga", "Ga", "O", "O", "O", "O", "O", "O", "O", "O", "Ga", "Ga", "Ga", "Ga", "Ga", "Ga", "Ga", "Ga", "O", "O", "O", "O", "O", "O", "O", "O", "O", "O", "O", "O", "O", "O", "O", "O", "Ga", "Ga", "Ga", "Ga", "Ga", "Ga", "Ga", "Ga", "O", "O", "O", "O", "O", "O", "O", "O", "Ga", "Ga", "Ga", "Ga", "Ga", "Ga", "Ga", "O", "O", "Ga", "O", "O", "O", "O", "O", "O", "O", "O", "O", "Al", "Al", "O", "O", "Ti", "Ti", "Al", "O", "Ga", "O", "Ti", "Ga", "Ga", "O", "Ga", "Al", "Al", "Al", "Al", "Al", "Al", "Ti", "Al", "Al", "Ti", "Ti", "Ti", "Al", "Al", "Al", "Al", "Al", "Al", "Ti", "Ti", "Al", "Al", "Ti", "Ti", "Al", "Al", "Al", "Al", "Al", "Al", "Ti", "Ti", "Al", "Al", "Ti", "Ti"], "cartesian_positions_angstrom": [[2.045, 5.436, -17.213], [-0.998, 8.314, -16.829], [4.12, 7.304, -17.122], [1.127, 10.246, -17.078], [0.074, 3.505, -17.203], [-2.901, 6.422, -16.82], [-2.397, 3.828, -16.031], [0.532, 1.112, -16.022], [2.373, 3.289, -15.692], [1.636, 7.852, -15.706], [-0.1, 5.838, -15.548], [4.559, 5.133, -15.178], [-0.303, 3.294, -14.452], [-2.46, 5.408, -14.104], [-1.08, 6.472, -13.837], [1.07, 4.517, -14.213], [5.975, 5.706, -13.923], [-2.987, 2.888, -13.747], [1.639, 1.637, -13.741], [3.564, 5.622, -13.538], [3.07, 2.907, -13.17], [4.769, 6.841, -12.947], [2.308, 4.568, -12.954], [-3.728, 5.908, -12.966], [1.061, 10.375, -12.966], [-1.387, 7.915, -12.94], [0.02, 2.393, -12.842], [-0.061, 8.997, -12.823], [1.714, 4.441, -11.26], [3.045, 8.642, -11.158], [-1.561, 7.388, -11.168], [4.628, 7.093, -11.134], [1.281, 10.277, -11.112], [-1.439, 4.127, -11.088], [1.462, 7.503, -10.994], [-0.017, 2.86, -10.887], [1.572, 1.783, -10.864], [-1.591, 9.932, -10.84], [0.029, 8.794, -10.777], [3.058, 2.903, -10.606], [-1.506, 5.722, -10.146], [1.522, 5.934, -10.053], [-4.551, 5.943, -9.996], [4.553, 5.692, -9.884], [-3.026, 2.902, -9.118], [-0.013, 5.826, -9.089], [-2.986, 5.873, -9.082], [2.993, 5.847, -8.982], [0.02, 0.086, -8.962], [0.006, 2.928, -8.972], [-0.008, 8.7, -8.894], [3.035, 2.909, -8.767], [-1.556, 2.923, -7.957], [1.585, 8.723, -7.941], [1.459, 2.933, -7.797], [-1.483, 8.738, -7.765], [-0.011, 5.749, -7.061], [-3.022, 5.736, -7.059], [3.022, 5.77, -7.02], [0.02, 11.558, -7.018], [-1.523, 4.527, -7.075], [-4.523, 4.529, -7.075], [4.565, 4.575, -7.008], [1.492, 4.555, -6.987], [1.523, 7.16, -6.938], [4.541, 7.176, -6.936], [-4.56, 7.133, -6.901], [-1.505, 7.124, -6.896], [-3.039, 5.953, -5.088], [0.0, 0.151, -5.076], [0.002, 5.96, -5.082], [3.04, 5.964, -5.071], [-3.038, 8.578, -4.931], [0.0, 2.77, -4.931], [0.0, 8.578, -4.931], [3.038, 8.578, -4.931], [-1.519, 7.369, -4.864], [1.519, 1.561, -4.864], [1.519, 7.369, -4.864], [-1.519, 1.561, -4.864], [-3.038, 4.38, -4.054], [0.0, 10.188, -4.054], [0.0, 4.38, -4.054], [3.038, 4.38, -4.054], [-1.519, 4.423, -3.02], [-4.557, 4.423, -3.02], [1.519, 4.423, -3.02], [4.557, 4.423, -3.02], [-1.519, 7.234, -2.931], [-4.557, 7.234, -2.931], [1.519, 7.234, -2.931], [4.557, 7.234, -2.931], [0.0, 7.276, -1.897], [-3.038, 7.276, -1.897], [3.038, 7.276, -1.897], [0.0, 1.469, -1.897], [-1.519, 4.288, -1.087], [1.519, 10.096, -1.087], [1.519, 4.288, -1.087], [-1.519, 10.096, -1.087], [0.0, 3.079, -1.02], [-3.038, 3.079, -1.02], [3.038, 3.079, -1.02], [0.0, 8.886, -1.02], [0.0, 5.69, -0.913], [-3.038, 5.69, -0.913], [3.038, 5.69, -0.913], [0.0, 11.498, -0.913], [-1.519, 4.504, 0.913], [-4.557, 4.504, 0.913], [1.519, 4.504, 0.913], [4.557, 4.504, 0.913], [-1.519, 7.116, 1.02], [-4.557, 7.116, 1.02], [1.519, 7.116, 1.02], [4.557, 7.116, 1.02], [0.0, 5.907, 1.087], [-3.038, 5.907, 1.087], [3.038, 5.907, 1.087], [0.0, 0.099, 1.087], [-1.519, 2.918, 1.897], [1.519, 8.726, 1.897], [1.519, 2.918, 1.897], [-1.519, 8.726, 1.897], [0.0, 2.961, 2.931], [-3.038, 2.961, 2.931], [3.038, 2.961, 2.931], [0.0, 8.769, 2.931], [0.0, 5.772, 3.02], [-3.038, 5.772, 3.02], [3.038, 5.772, 3.02], [0.0, 11.58, 3.02], [1.519, 5.814, 4.054], [-1.519, 5.814, 4.054], [4.557, 5.814, 4.054], [-4.557, 5.814, 4.054], [0.0, 2.826, 4.864], [3.038, 8.634, 4.864], [-3.038, 8.634, 4.864], [0.0, 8.634, 4.864], [1.519, 1.616, 4.931], [-1.519, 1.616, 4.931], [-1.519, 7.424, 4.931], [1.519, 7.424, 4.931], [1.518, 4.234, 5.08], [-1.516, 4.234, 5.077], [-1.52, 10.041, 5.079], [1.518, 10.042, 5.078], [-3.038, 3.045, 6.909], [0.003, 8.855, 6.913], [-0.002, 3.041, 6.916], [3.036, 3.05, 6.913], [0.004, 5.647, 7.01], [3.042, 5.643, 7.024], [-0.003, 11.44, 7.024], [-3.043, 5.635, 7.015], [-1.518, 4.442, 7.039], [1.519, 4.441, 7.047], [-4.558, 4.435, 7.049], [4.556, 4.436, 7.048], [3.049, 7.265, 7.835], [-0.008, 7.261, 7.836], [-0.002, 1.449, 7.84], [-3.046, 7.261, 7.828], [1.525, 7.35, 8.902], [-1.529, 7.292, 8.893], [4.555, 7.257, 8.922], [-4.56, 7.218, 8.897], [-1.521, 4.342, 9.009], [1.518, 4.363, 9.022], [-1.509, 10.135, 9.048], [1.528, 10.14, 9.07], [-3.011, 4.432, 10.05], [-0.002, 10.164, 10.061], [-0.006, 4.323, 10.046], [3.036, 4.296, 10.053], [1.483, 7.054, 10.728], [-1.452, 1.475, 10.8], [-1.593, 7.258, 10.79], [-0.074, 5.969, 10.938], [-3.084, 8.497, 10.954], [-4.557, 7.281, 10.799], [0.055, 2.711, 10.969], [2.979, 5.906, 11.022], [-2.86, 2.898, 11.085], [0.028, 0.106, 11.108], [-3.034, 5.967, 11.149], [-0.047, 8.578, 11.097], [1.699, 7.487, 12.642], [4.462, 7.192, 12.781], [4.324, 4.569, 12.832], [-2.821, 2.773, 12.922], [0.072, 8.161, 12.88], [-1.541, 7.423, 13.013], [-4.572, 6.368, 13.289], [5.835, 5.781, 13.305], [2.929, 5.806, 13.33], [-2.806, 6.15, 13.41], [-2.256, 4.416, 13.418], [1.385, 3.497, 13.974], [0.25, 9.576, 13.943], [-1.916, 9.333, 14.472], [-0.909, 4.024, 14.835], [0.9, 5.901, 15.19], [-2.662, 6.469, 15.263], [2.711, 7.744, 15.365], [0.671, 9.284, 15.75], [4.44, 5.875, 15.946], [0.278, 2.034, 16.075], [-1.075, 7.104, 16.138], [-3.021, 4.946, 16.255], [2.336, 4.158, 16.362], [-0.347, 4.555, 17.436], [-5.388, 5.564, 17.463], [-2.168, 2.594, 17.53], [-1.336, 9.472, 17.612], [-3.435, 7.452, 17.511], [1.826, 6.631, 17.701], [-0.827, 7.027, 18.835], [2.217, 4.124, 18.946], [1.215, 9.004, 18.915], [4.305, 6.063, 18.932], [-2.772, 5.154, 18.953], [0.288, 2.247, 18.947], [-2.329, 2.673, 20.232], [-5.356, 5.566, 20.246], [1.782, 6.626, 20.368], [-1.237, 9.505, 20.346], [-0.2, 4.746, 20.324], [-3.205, 7.612, 20.347], [-2.788, 5.146, 21.659], [0.262, 2.215, 21.643], [-0.718, 7.122, 21.712], [2.318, 4.218, 21.666], [1.331, 9.111, 21.855], [4.384, 6.177, 21.74], [1.75, 6.63, 23.054], [-1.246, 9.484, 23.067], [-0.184, 4.718, 22.955], [-3.241, 7.603, 22.978], [-2.147, 2.87, 23.148], [-5.184, 5.722, 23.366]]}, "structure_relaxed_in_r2scan": {"lattice_angstrom": [[6.077, 5.808, 0.0], [-6.077, 5.808, 0.0], [2.122, 1.038, 41.495]], "species": ["Al", "Al", "Al", "Al", "Al", "Al", "Ti", "Ti", "Ti", "Al", "Ti", "Al", "Al", "Al", "O", "O", "O", "Ga", "Ga", "O", "O", "Al", "Al", "O", "Al", "Al", "O", "O", "O", "Ga", "O", "O", "O", "O", "O", "Ga", "O", "O", "Ga", "Ga", "Ga", "Ga", "Ga", "Ga", "O", "O", "O", "O", "O", "O", "O", "O", "Ga", "Ga", "Ga", "Ga", "Ga", "Ga", "Ga", "Ga", "O", "O", "O", "O", "O", "O", "O", "O", "O", "O", "O", "O", "O", "O", "O", "O", "Ga", "Ga", "Ga", "Ga", "Ga", "Ga", "Ga", "Ga", "O", "O", "O", "O", "O", "O", "O", "O", "Ga", "Ga", "Ga", "Ga", "Ga", "Ga", "Ga", "Ga", "O", "O", "O", "O", "O", "O", "O", "O", "O", "O", "O", "O", "O", "O", "O", "O", "Ga", "Ga", "Ga", "Ga", "Ga", "Ga", "Ga", "Ga", "O", "O", "O", "O", "O", "O", "O", "O", "Ga", "Ga", "Ga", "Ga", "Ga", "Ga", "Ga", "Ga", "O", "O", "O", "O", "O", "O", "O", "O", "O", "O", "O", "O", "O", "O", "O", "O", "Ga", "Ga", "Ga", "Ga", "Ga", "Ga", "Ga", "Ga", "O", "O", "O", "O", "O", "O", "O", "O", "Ga", "Ga", "Ga", "Ga", "Ga", "Ga", "Ga", "O", "O", "Ga", "O", "O", "O", "O", "O", "O", "O", "O", "O", "Al", "Al", "O", "O", "Ti", "Ti", "Al", "O", "Ga", "O", "Ti", "Ga", "Ga", "O", "Ga", "Al", "Al", "Al", "Al", "Al", "Al", "Ti", "Al", "Al", "Ti", "Ti", "Ti", "Al", "Al", "Al", "Al", "Al", "Al", "Ti", "Ti", "Al", "Al", "Ti", "Ti", "Al", "Al", "Al", "Al", "Al", "Al", "Ti", "Ti", "Al", "Al", "Ti", "Ti"], "cartesian_positions_angstrom": [[2.142, 5.283, -17.138], [-0.841, 8.151, -16.955], [4.263, 7.14, -17.124], [1.22, 10.105, -17.112], [0.215, 3.375, -17.125], [-2.782, 6.245, -16.946], [-2.312, 3.67, -16.009], [0.689, 0.949, -15.952], [2.643, 2.966, -15.846], [1.714, 7.681, -15.736], [-0.129, 5.803, -15.508], [4.534, 4.991, -15.174], [-0.246, 3.316, -14.424], [-2.585, 5.464, -14.254], [-1.197, 6.484, -13.848], [0.929, 4.628, -14.034], [5.973, 5.672, -13.943], [-3.037, 2.886, -13.715], [1.712, 1.689, -13.678], [3.567, 5.624, -13.539], [3.06, 2.919, -12.876], [4.77, 6.835, -13.008], [2.288, 4.613, -12.959], [-3.747, 5.884, -12.942], [1.054, 10.36, -12.973], [-1.383, 7.895, -12.907], [0.03, 2.368, -12.848], [-0.07, 8.989, -12.742], [1.781, 4.511, -11.22], [2.939, 8.78, -11.194], [-1.523, 7.359, -11.118], [4.717, 7.019, -11.164], [1.31, 10.265, -11.062], [-1.449, 4.101, -11.01], [1.455, 7.53, -10.913], [-0.106, 2.754, -10.882], [1.541, 1.787, -10.793], [-1.56, 9.911, -10.729], [0.01, 8.78, -10.742], [3.023, 2.947, -10.68], [-1.486, 5.726, -10.124], [1.544, 5.949, -10.024], [-4.543, 5.945, -9.969], [4.566, 5.702, -9.875], [-3.042, 2.926, -9.045], [0.004, 5.817, -9.038], [-2.977, 5.856, -9.037], [3.02, 5.879, -8.935], [0.029, 0.069, -8.913], [-0.025, 2.908, -8.936], [-0.008, 8.698, -8.835], [3.018, 2.913, -8.789], [-1.571, 2.927, -7.927], [1.577, 8.73, -7.903], [1.455, 2.928, -7.822], [-1.516, 8.747, -7.786], [-0.01, 5.745, -7.06], [-3.017, 5.737, -7.054], [3.021, 5.758, -7.01], [0.02, 11.547, -7.004], [-1.519, 4.523, -7.008], [-4.52, 4.528, -6.997], [4.557, 4.563, -6.948], [1.492, 4.539, -6.957], [1.52, 7.157, -6.885], [4.542, 7.17, -6.881], [-4.554, 7.14, -6.868], [-1.514, 7.138, -6.868], [-3.039, 5.964, -5.045], [0.0, 0.158, -5.039], [-0.001, 5.966, -5.045], [3.037, 5.969, -5.034], [-3.038, 8.578, -4.931], [0.0, 2.77, -4.931], [0.0, 8.578, -4.931], [3.038, 8.578, -4.931], [-1.519, 7.369, -4.864], [1.519, 1.561, -4.864], [1.519, 7.369, -4.864], [-1.519, 1.561, -4.864], [-3.038, 4.38, -4.054], [0.0, 10.188, -4.054], [0.0, 4.38, -4.054], [3.038, 4.38, -4.054], [-1.519, 4.423, -3.02], [-4.557, 4.423, -3.02], [1.519, 4.423, -3.02], [4.557, 4.423, -3.02], [-1.519, 7.234, -2.931], [-4.557, 7.234, -2.931], [1.519, 7.234, -2.931], [4.557, 7.234, -2.931], [0.0, 7.276, -1.897], [-3.038, 7.276, -1.897], [3.038, 7.276, -1.897], [0.0, 1.469, -1.897], [-1.519, 4.288, -1.087], [1.519, 10.096, -1.087], [1.519, 4.288, -1.087], [-1.519, 10.096, -1.087], [0.0, 3.079, -1.02], [-3.038, 3.079, -1.02], [3.038, 3.079, -1.02], [0.0, 8.886, -1.02], [0.0, 5.69, -0.913], [-3.038, 5.69, -0.913], [3.038, 5.69, -0.913], [0.0, 11.498, -0.913], [-1.519, 4.504, 0.913], [-4.557, 4.504, 0.913], [1.519, 4.504, 0.913], [4.557, 4.504, 0.913], [-1.519, 7.116, 1.02], [-4.557, 7.116, 1.02], [1.519, 7.116, 1.02], [4.557, 7.116, 1.02], [0.0, 5.907, 1.087], [-3.038, 5.907, 1.087], [3.038, 5.907, 1.087], [0.0, 0.099, 1.087], [-1.519, 2.918, 1.897], [1.519, 8.726, 1.897], [1.519, 2.918, 1.897], [-1.519, 8.726, 1.897], [0.0, 2.961, 2.931], [-3.038, 2.961, 2.931], [3.038, 2.961, 2.931], [0.0, 8.769, 2.931], [0.0, 5.772, 3.02], [-3.038, 5.772, 3.02], [3.038, 5.772, 3.02], [0.0, 11.58, 3.02], [1.519, 5.814, 4.054], [-1.519, 5.814, 4.054], [4.557, 5.814, 4.054], [-4.557, 5.814, 4.054], [0.0, 2.826, 4.864], [3.038, 8.634, 4.864], [-3.038, 8.634, 4.864], [0.0, 8.634, 4.864], [1.519, 1.616, 4.931], [-1.519, 1.616, 4.931], [-1.519, 7.424, 4.931], [1.519, 7.424, 4.931], [1.52, 4.224, 5.033], [-1.518, 4.227, 5.036], [-1.52, 10.032, 5.037], [1.521, 10.036, 5.039], [-3.038, 3.048, 6.86], [0.0, 8.853, 6.864], [0.007, 3.033, 6.868], [3.036, 3.035, 6.875], [0.012, 5.653, 6.932], [3.043, 5.648, 6.949], [-0.005, 11.453, 6.966], [-3.04, 5.648, 6.983], [-1.51, 4.451, 7.027], [1.524, 4.436, 7.04], [-4.561, 4.449, 7.046], [4.558, 4.438, 7.048], [3.048, 7.258, 7.805], [-0.009, 7.251, 7.812], [0.017, 1.446, 7.854], [-3.062, 7.262, 7.872], [1.525, 7.345, 8.84], [-1.51, 7.302, 8.857], [4.549, 7.261, 8.864], [-4.57, 7.213, 8.911], [-1.494, 4.317, 8.944], [1.527, 4.351, 8.967], [-1.511, 10.132, 8.998], [1.513, 10.118, 9.007], [-3.002, 4.411, 9.972], [-0.009, 10.151, 10.042], [0.012, 4.31, 10.026], [3.034, 4.303, 10.041], [1.488, 7.121, 10.705], [-1.467, 1.456, 10.766], [-1.573, 7.251, 10.787], [-0.035, 5.975, 10.839], [-3.076, 8.493, 10.872], [-4.547, 7.245, 10.939], [0.037, 2.695, 10.911], [2.98, 5.948, 10.917], [-2.894, 2.885, 11.014], [-0.023, 0.103, 11.025], [-2.993, 5.943, 10.981], [-0.004, 8.588, 11.078], [1.697, 7.516, 12.611], [4.438, 7.217, 12.743], [4.322, 4.631, 12.726], [-2.832, 2.805, 12.879], [0.064, 8.151, 12.93], [-1.545, 7.388, 12.83], [-4.528, 6.604, 12.935], [5.816, 5.841, 13.256], [2.912, 5.819, 13.311], [-2.829, 6.203, 13.319], [-2.299, 4.468, 13.297], [1.381, 3.588, 13.849], [0.26, 9.67, 13.882], [-1.898, 9.527, 14.419], [-0.919, 4.114, 14.754], [0.84, 6.055, 15.11], [-2.713, 6.482, 15.14], [2.689, 7.874, 15.332], [0.642, 9.357, 15.712], [4.412, 5.993, 15.867], [0.301, 2.105, 15.918], [-1.16, 7.208, 15.983], [-3.087, 5.005, 16.166], [2.289, 4.265, 16.24], [-0.399, 4.679, 17.355], [-5.421, 5.668, 17.405], [-2.161, 2.676, 17.437], [-1.393, 9.6, 17.513], [-3.467, 7.559, 17.42], [1.791, 6.719, 17.64], [-0.857, 7.128, 18.72], [2.173, 4.231, 18.846], [1.181, 9.104, 18.828], [4.276, 6.174, 18.856], [-2.812, 5.266, 18.86], [0.256, 2.337, 18.841], [-2.36, 2.773, 20.127], [-5.398, 5.673, 20.164], [1.738, 6.743, 20.274], [-1.281, 9.61, 20.253], [-0.23, 4.862, 20.224], [-3.245, 7.729, 20.27], [-2.84, 5.248, 21.558], [0.217, 2.324, 21.547], [-0.761, 7.217, 21.59], [2.263, 4.323, 21.595], [1.3, 9.2, 21.722], [4.339, 6.288, 21.681], [1.674, 6.709, 22.939], [-1.295, 9.576, 22.959], [-0.254, 4.814, 22.882], [-3.293, 7.712, 22.927], [-2.221, 2.962, 23.042], [-5.255, 5.812, 23.198]]}}, {"contact_face": "(001)", "contact_strains_percent": [3.5, -3.8], "area_angstrom2": 70.6, "formula": "Al49Ga62O104Ti24", "electron_barrier_eV": -0.13, "hole_barrier_eV": 4.32, "interface_energy_J_per_m2": -2.29, "rough_electron_barriers_at_the_semiconductors_upper_and_lower_faces_from_the_field_in_its_middle_eV": [-0.49, 0.23], "k_mesh": [4, 4, 1], "largest_force_eV_per_angstrom": 0.059, "relaxation_settled": true, "thickest_mixed_layer_angstrom": 2.4, "contact_atoms": 73, "contact_atoms_over_3.6_angstrom_from_the_semiconductors": 42, "structure_from_the_learned_potential": {"lattice_angstrom": [[6.077, 5.808, 0.0], [-6.077, 5.808, 0.0], [-4.164, -1.158, 41.739]], "species": ["Al", "Al", "Al", "Al", "Al", "Al", "Al", "Al", "Al", "O", "Ti", "Ti", "Ti", "Al", "Ti", "Al", "Al", "O", "O", "Ti", "O", "O", "O", "O", "Ga", "Al", "Ti", "Ga", "Ga", "Ga", "Ga", "O", "O", "O", "O", "O", "O", "O", "O", "Ga", "Ga", "Ga", "Ga", "Ga", "Ga", "Ga", "Ga", "O", "O", "O", "O", "O", "O", "O", "O", "O", "O", "O", "O", "O", "O", "O", "O", "Ga", "Ga", "Ga", "Ga", "Ga", "Ga", "Ga", "Ga", "O", "O", "O", "O", "O", "O", "O", "O", "Ga", "Ga", "Ga", "Ga", "Ga", "Ga", "Ga", "Ga", "O", "O", "O", "O", "O", "O", "O", "O", "O", "O", "O", "O", "O", "O", "O", "O", "Ga", "Ga", "Ga", "Ga", "Ga", "Ga", "Ga", "Ga", "O", "O", "O", "O", "O", "O", "O", "O", "Ga", "Ga", "Ga", "Ga", "Ga", "Ga", "Ga", "Ga", "O", "O", "O", "O", "O", "O", "O", "O", "O", "O", "O", "O", "O", "O", "O", "Ga", "O", "Ga", "Ga", "Ga", "Ga", "Ga", "Ga", "Ga", "O", "O", "O", "O", "O", "O", "O", "O", "Ga", "Ga", "Ga", "Ga", "Ga", "Ga", "Ga", "Ga", "O", "O", "O", "O", "O", "O", "O", "O", "Al", "O", "Al", "O", "O", "Al", "Al", "Al", "O", "O", "O", "O", "O", "O", "Al", "Al", "Al", "Al", "Ga", "Al", "Al", "Ti", "Ti", "Ti", "Ti", "Ti", "Ti", "Al", "Al", "Al", "Al", "Al", "Al", "Al", "Al", "Al", "Al", "Al", "Al", "Al", "Ti", "Ti", "Ti", "Ti", "Ti", "Ti", "Al", "Al", "Al", "Al", "Al", "Al", "Al", "Al", "Al", "Al", "Al", "Al", "Ti", "Ti", "Ti", "Ti", "Ti", "Ti"], "cartesian_positions_angstrom": [[4.073, 5.75, -14.834], [-0.013, 5.543, -14.756], [0.06, 9.548, -14.75], [2.156, 3.607, -14.729], [1.971, 7.646, -14.744], [-0.072, 1.967, -14.716], [-2.146, 3.624, -14.673], [-1.912, 7.72, -14.625], [-3.976, 5.846, -14.606], [-0.093, 5.362, -12.902], [0.157, 7.408, -12.737], [4.414, 4.279, -12.726], [1.81, 9.729, -12.712], [0.312, 0.407, -12.657], [3.64, 7.137, -12.615], [1.782, 5.058, -12.56], [-1.931, 5.334, -12.411], [-1.799, 6.905, -11.347], [1.212, 1.504, -11.218], [-3.14, 8.485, -11.061], [1.475, 4.161, -10.97], [-1.547, 1.981, -10.925], [-1.36, 4.415, -10.767], [-1.594, 9.574, -10.774], [0.318, 9.03, -10.734], [-2.815, 3.28, -10.616], [0.048, 2.962, -10.586], [4.49, 5.745, -10.287], [-4.594, 5.556, -10.24], [1.545, 6.223, -10.181], [-1.501, 5.995, -9.723], [6.013, 5.83, -9.149], [3.04, 5.897, -9.1], [-3.164, 5.871, -9.013], [-3.07, 8.62, -8.98], [0.118, 5.95, -8.951], [0.061, 8.705, -8.881], [-3.034, 2.96, -8.864], [0.02, 2.911, -8.771], [-1.535, 8.768, -7.928], [1.614, 2.94, -7.777], [1.527, 8.759, -7.767], [-1.55, 2.943, -7.732], [6.057, 5.76, -7.129], [3.048, 5.766, -7.106], [-3.076, 5.795, -7.037], [0.039, 5.782, -7.022], [4.544, 4.552, -7.06], [-1.52, 4.614, -7.065], [1.549, 4.555, -6.977], [-4.575, 4.571, -6.974], [-1.53, 7.178, -6.952], [4.557, 7.14, -6.905], [-4.575, 7.15, -6.889], [1.556, 7.158, -6.877], [-3.023, 5.965, -5.074], [-0.009, 0.149, -5.094], [-0.008, 5.965, -5.078], [3.046, 5.96, -5.084], [-3.038, 8.578, -4.931], [0.0, 2.77, -4.931], [0.0, 8.578, -4.931], [3.038, 8.578, -4.931], [-1.519, 7.369, -4.864], [1.519, 1.561, -4.864], [1.519, 7.369, -4.864], [-1.519, 1.561, -4.864], [-3.038, 4.38, -4.054], [0.0, 10.188, -4.054], [0.0, 4.38, -4.054], [3.038, 4.38, -4.054], [-1.519, 4.423, -3.02], [-4.557, 4.423, -3.02], [1.519, 4.423, -3.02], [4.557, 4.423, -3.02], [-1.519, 7.234, -2.931], [-4.557, 7.234, -2.931], [1.519, 7.234, -2.931], [4.557, 7.234, -2.931], [0.0, 7.276, -1.897], [-3.038, 7.276, -1.897], [3.038, 7.276, -1.897], [0.0, 1.469, -1.897], [-1.519, 4.288, -1.087], [1.519, 10.096, -1.087], [1.519, 4.288, -1.087], [-1.519, 10.096, -1.087], [0.0, 3.079, -1.02], [-3.038, 3.079, -1.02], [3.038, 3.079, -1.02], [0.0, 8.886, -1.02], [0.0, 5.69, -0.913], [-3.038, 5.69, -0.913], [3.038, 5.69, -0.913], [0.0, 11.498, -0.913], [-1.519, 4.504, 0.913], [-4.557, 4.504, 0.913], [1.519, 4.504, 0.913], [4.557, 4.504, 0.913], [-1.519, 7.116, 1.02], [-4.557, 7.116, 1.02], [1.519, 7.116, 1.02], [4.557, 7.116, 1.02], [0.0, 5.907, 1.087], [-3.038, 5.907, 1.087], [3.038, 5.907, 1.087], [0.0, 0.099, 1.087], [-1.519, 2.918, 1.897], [1.519, 8.726, 1.897], [1.519, 2.918, 1.897], [-1.519, 8.726, 1.897], [0.0, 2.961, 2.931], [-3.038, 2.961, 2.931], [3.038, 2.961, 2.931], [0.0, 8.769, 2.931], [0.0, 5.772, 3.02], [-3.038, 5.772, 3.02], [3.038, 5.772, 3.02], [0.0, 11.58, 3.02], [1.519, 5.814, 4.054], [-1.519, 5.814, 4.054], [4.557, 5.814, 4.054], [-4.557, 5.814, 4.054], [0.0, 2.826, 4.864], [3.038, 8.634, 4.864], [-3.038, 8.634, 4.864], [0.0, 8.634, 4.864], [1.519, 1.616, 4.931], [-1.519, 1.616, 4.931], [-1.519, 7.424, 4.931], [1.519, 7.424, 4.931], [1.522, 4.234, 5.088], [-1.518, 4.237, 5.094], [-1.522, 10.049, 5.095], [1.521, 10.05, 5.097], [0.001, 8.867, 6.915], [-3.042, 3.053, 6.93], [3.035, 3.035, 6.939], [0.007, 3.033, 6.949], [0.0, 5.621, 7.046], [3.039, 5.632, 7.076], [-3.051, 5.648, 7.092], [1.523, 4.42, 7.035], [0.007, 11.452, 7.1], [-1.531, 4.435, 7.042], [4.56, 4.442, 7.043], [-4.559, 4.443, 7.058], [0.003, 7.263, 7.796], [3.053, 7.272, 7.851], [-3.056, 7.273, 7.9], [0.019, 1.461, 7.916], [1.499, 7.299, 8.896], [-1.482, 7.303, 8.919], [4.553, 7.294, 8.957], [1.526, 1.492, 9.039], [1.527, 4.303, 9.038], [-1.538, 4.342, 9.034], [-1.522, 10.098, 9.045], [1.503, 10.117, 9.1], [-0.008, 4.307, 9.98], [3.038, 4.435, 10.034], [-0.031, 10.136, 10.061], [-3.032, 4.354, 10.096], [1.596, 7.346, 10.758], [-1.528, 7.197, 10.772], [4.46, 7.314, 10.856], [-4.489, 7.143, 10.938], [-2.95, 5.969, 11.009], [2.991, 6.02, 11.018], [-0.082, 2.785, 11.071], [5.989, 5.914, 11.068], [0.074, 5.912, 11.07], [3.011, 8.586, 11.08], [-2.928, 8.626, 11.105], [-0.005, 8.524, 11.185], [0.529, 5.498, 12.801], [1.265, 1.383, 12.82], [3.272, 3.384, 12.858], [-1.388, 10.23, 12.904], [1.666, 4.1, 12.922], [0.182, 2.836, 12.93], [5.946, 5.814, 12.948], [-0.142, 8.778, 13.088], [-1.176, 1.54, 13.237], [-0.75, 4.382, 13.282], [0.933, 7.168, 13.289], [-1.741, 7.816, 13.454], [0.943, 10.222, 13.459], [2.603, 8.656, 14.802], [-4.008, 4.581, 14.858], [-1.838, 2.038, 14.904], [1.663, 6.962, 15.017], [-2.054, 6.782, 15.014], [-0.354, 4.486, 15.272], [1.875, 4.422, 16.872], [-0.049, 10.426, 16.933], [-4.014, 6.375, 16.944], [-0.092, 6.428, 17.024], [-0.185, 2.604, 17.034], [3.85, 6.266, 17.062], [1.962, 8.553, 17.098], [-2.099, 8.58, 17.112], [-2.103, 4.55, 17.174], [-0.068, 4.521, 18.993], [3.939, 4.539, 19.048], [-4.154, 4.574, 19.026], [-0.091, 0.707, 19.003], [-2.107, 6.567, 19.014], [1.904, 6.529, 19.008], [-0.084, 8.377, 19.017], [-2.126, 2.494, 19.024], [1.917, 2.512, 18.985], [1.927, 4.529, 21.022], [-0.093, 10.349, 21.029], [-2.114, 4.531, 21.012], [-0.095, 6.356, 21.014], [3.95, 6.355, 21.022], [-4.137, 6.359, 21.032], [-0.085, 2.697, 21.006], [-2.123, 8.516, 21.004], [1.933, 8.519, 21.008], [-0.093, 4.523, 23.01], [3.961, 4.538, 23.022], [-4.147, 4.512, 23.029], [-0.078, 0.729, 23.024], [-2.131, 6.542, 23.016], [1.927, 6.553, 23.01], [-0.11, 8.341, 23.017], [-2.107, 2.512, 23.014], [1.938, 2.529, 23.026], [1.944, 4.594, 25.03], [-0.1, 10.33, 25.07], [-2.119, 4.488, 25.011], [-0.143, 6.375, 24.977], [4.001, 6.365, 25.026], [-4.134, 6.329, 25.029], [-0.044, 2.695, 25.029], [-2.147, 8.544, 25.042], [1.919, 8.482, 25.035]]}, "structure_relaxed_in_r2scan": {"lattice_angstrom": [[6.077, 5.808, 0.0], [-6.077, 5.808, 0.0], [-4.244, -1.161, 41.721]], "species": ["Al", "Al", "Al", "Al", "Al", "Al", "Al", "Al", "Al", "O", "Ti", "Ti", "Ti", "Al", "Ti", "Al", "Al", "O", "O", "Ti", "O", "O", "O", "O", "Ga", "Al", "Ti", "Ga", "Ga", "Ga", "Ga", "O", "O", "O", "O", "O", "O", "O", "O", "Ga", "Ga", "Ga", "Ga", "Ga", "Ga", "Ga", "Ga", "O", "O", "O", "O", "O", "O", "O", "O", "O", "O", "O", "O", "O", "O", "O", "O", "Ga", "Ga", "Ga", "Ga", "Ga", "Ga", "Ga", "Ga", "O", "O", "O", "O", "O", "O", "O", "O", "Ga", "Ga", "Ga", "Ga", "Ga", "Ga", "Ga", "Ga", "O", "O", "O", "O", "O", "O", "O", "O", "O", "O", "O", "O", "O", "O", "O", "O", "Ga", "Ga", "Ga", "Ga", "Ga", "Ga", "Ga", "Ga", "O", "O", "O", "O", "O", "O", "O", "O", "Ga", "Ga", "Ga", "Ga", "Ga", "Ga", "Ga", "Ga", "O", "O", "O", "O", "O", "O", "O", "O", "O", "O", "O", "O", "O", "O", "O", "Ga", "O", "Ga", "Ga", "Ga", "Ga", "Ga", "Ga", "Ga", "O", "O", "O", "O", "O", "O", "O", "O", "Ga", "Ga", "Ga", "Ga", "Ga", "Ga", "Ga", "Ga", "O", "O", "O", "O", "O", "O", "O", "O", "Al", "O", "Al", "O", "O", "Al", "Al", "Al", "O", "O", "O", "O", "O", "O", "Al", "Al", "Al", "Al", "Ga", "Al", "Al", "Ti", "Ti", "Ti", "Ti", "Ti", "Ti", "Al", "Al", "Al", "Al", "Al", "Al", "Al", "Al", "Al", "Al", "Al", "Al", "Al", "Ti", "Ti", "Ti", "Ti", "Ti", "Ti", "Al", "Al", "Al", "Al", "Al", "Al", "Al", "Al", "Al", "Al", "Al", "Al", "Ti", "Ti", "Ti", "Ti", "Ti", "Ti"], "cartesian_positions_angstrom": [[4.156, 5.724, -14.803], [0.083, 5.584, -14.723], [0.136, 9.532, -14.745], [2.243, 3.608, -14.743], [2.073, 7.656, -14.761], [0.034, 1.987, -14.731], [-2.062, 3.637, -14.654], [-1.803, 7.728, -14.63], [-3.829, 5.888, -14.537], [-0.021, 5.425, -12.886], [0.559, 7.38, -12.605], [4.468, 4.242, -12.679], [1.852, 9.766, -12.722], [0.353, 0.401, -12.673], [3.715, 7.12, -12.623], [1.889, 5.02, -12.534], [-1.846, 5.34, -12.394], [-1.911, 6.859, -11.317], [1.211, 1.476, -11.214], [-3.112, 8.499, -11.121], [1.434, 4.064, -11.024], [-1.607, 1.943, -10.856], [-1.338, 4.388, -10.76], [-1.561, 9.544, -10.689], [0.303, 8.998, -10.705], [-2.841, 3.277, -10.629], [0.031, 2.888, -10.594], [4.445, 5.707, -10.31], [-4.592, 5.531, -10.243], [1.479, 6.311, -10.189], [-1.525, 5.978, -9.726], [5.999, 5.835, -9.135], [2.984, 5.915, -9.092], [-3.164, 5.85, -8.945], [-3.072, 8.594, -8.942], [0.067, 5.937, -8.892], [0.07, 8.716, -8.814], [-3.037, 2.989, -8.841], [0.012, 2.91, -8.752], [-1.543, 8.765, -7.92], [1.607, 2.94, -7.782], [1.535, 8.771, -7.735], [-1.547, 2.949, -7.734], [6.045, 5.758, -7.156], [3.031, 5.767, -7.132], [-3.081, 5.789, -7.022], [0.021, 5.762, -7.005], [4.527, 4.558, -7.036], [-1.533, 4.582, -6.953], [1.542, 4.545, -6.935], [-4.589, 4.574, -6.909], [-1.537, 7.181, -6.884], [4.547, 7.145, -6.878], [-4.59, 7.154, -6.853], [1.557, 7.16, -6.841], [-3.033, 5.976, -5.03], [-0.018, 0.16, -5.051], [-0.005, 5.972, -5.038], [3.042, 5.968, -5.044], [-3.038, 8.578, -4.931], [0.0, 2.77, -4.931], [0.0, 8.578, -4.931], [3.038, 8.578, -4.931], [-1.519, 7.369, -4.864], [1.519, 1.561, -4.864], [1.519, 7.369, -4.864], [-1.519, 1.561, -4.864], [-3.038, 4.38, -4.054], [0.0, 10.188, -4.054], [0.0, 4.38, -4.054], [3.038, 4.38, -4.054], [-1.519, 4.423, -3.02], [-4.557, 4.423, -3.02], [1.519, 4.423, -3.02], [4.557, 4.423, -3.02], [-1.519, 7.234, -2.931], [-4.557, 7.234, -2.931], [1.519, 7.234, -2.931], [4.557, 7.234, -2.931], [0.0, 7.276, -1.897], [-3.038, 7.276, -1.897], [3.038, 7.276, -1.897], [0.0, 1.469, -1.897], [-1.519, 4.288, -1.087], [1.519, 10.096, -1.087], [1.519, 4.288, -1.087], [-1.519, 10.096, -1.087], [0.0, 3.079, -1.02], [-3.038, 3.079, -1.02], [3.038, 3.079, -1.02], [0.0, 8.886, -1.02], [0.0, 5.69, -0.913], [-3.038, 5.69, -0.913], [3.038, 5.69, -0.913], [0.0, 11.498, -0.913], [-1.519, 4.504, 0.913], [-4.557, 4.504, 0.913], [1.519, 4.504, 0.913], [4.557, 4.504, 0.913], [-1.519, 7.116, 1.02], [-4.557, 7.116, 1.02], [1.519, 7.116, 1.02], [4.557, 7.116, 1.02], [0.0, 5.907, 1.087], [-3.038, 5.907, 1.087], [3.038, 5.907, 1.087], [0.0, 0.099, 1.087], [-1.519, 2.918, 1.897], [1.519, 8.726, 1.897], [1.519, 2.918, 1.897], [-1.519, 8.726, 1.897], [0.0, 2.961, 2.931], [-3.038, 2.961, 2.931], [3.038, 2.961, 2.931], [0.0, 8.769, 2.931], [0.0, 5.772, 3.02], [-3.038, 5.772, 3.02], [3.038, 5.772, 3.02], [0.0, 11.58, 3.02], [1.519, 5.814, 4.054], [-1.519, 5.814, 4.054], [4.557, 5.814, 4.054], [-4.557, 5.814, 4.054], [0.0, 2.826, 4.864], [3.038, 8.634, 4.864], [-3.038, 8.634, 4.864], [0.0, 8.634, 4.864], [1.519, 1.616, 4.931], [-1.519, 1.616, 4.931], [-1.519, 7.424, 4.931], [1.519, 7.424, 4.931], [1.522, 4.226, 5.047], [-1.52, 4.229, 5.052], [-1.522, 10.04, 5.053], [1.521, 10.041, 5.056], [-0.001, 8.863, 6.873], [-3.038, 3.05, 6.888], [3.037, 3.034, 6.895], [0.006, 3.034, 6.898], [0.0, 5.638, 6.975], [3.042, 5.646, 7.008], [-3.046, 5.657, 7.029], [1.523, 4.431, 7.033], [0.005, 11.466, 7.024], [-1.526, 4.442, 7.043], [4.562, 4.447, 7.045], [-4.559, 4.449, 7.061], [-0.0, 7.26, 7.8], [3.054, 7.269, 7.852], [-3.053, 7.269, 7.9], [0.021, 1.458, 7.902], [1.5, 7.298, 8.878], [-1.484, 7.3, 8.912], [4.56, 7.294, 8.932], [1.523, 1.492, 9.009], [1.524, 4.314, 8.997], [-1.527, 4.345, 9.006], [-1.52, 10.102, 9.015], [1.497, 10.124, 9.047], [-0.002, 4.303, 9.991], [3.035, 4.418, 10.03], [-0.026, 10.118, 10.064], [-3.039, 4.351, 10.076], [1.6, 7.33, 10.763], [-1.535, 7.191, 10.789], [4.464, 7.306, 10.855], [-4.501, 7.141, 10.948], [-2.975, 5.97, 10.967], [3.003, 6.015, 10.979], [-0.061, 2.77, 11.063], [5.994, 5.908, 11.055], [0.1, 5.898, 11.079], [3.019, 8.577, 11.031], [-2.952, 8.628, 11.11], [0.017, 8.526, 11.191], [0.511, 5.486, 12.82], [1.251, 1.363, 12.83], [3.27, 3.401, 12.873], [-1.384, 10.229, 12.883], [1.654, 4.093, 12.957], [0.176, 2.822, 12.944], [5.936, 5.803, 12.945], [-0.139, 8.775, 13.094], [-1.185, 1.536, 13.242], [-0.774, 4.361, 13.257], [0.93, 7.149, 13.326], [-1.745, 7.832, 13.474], [0.94, 10.215, 13.46], [2.583, 8.679, 14.865], [-4.012, 4.611, 14.839], [-1.838, 2.012, 14.921], [1.749, 6.937, 15.016], [-2.094, 6.787, 14.996], [-0.402, 4.468, 15.269], [1.907, 4.362, 16.744], [-0.053, 10.446, 16.889], [-4.033, 6.443, 16.901], [-0.081, 6.435, 17.011], [-0.21, 2.608, 17.062], [3.817, 6.278, 17.017], [1.948, 8.562, 17.059], [-2.034, 8.551, 17.087], [-2.129, 4.576, 17.17], [-0.068, 4.534, 18.978], [3.941, 4.548, 19.012], [-4.166, 4.597, 19.003], [-0.088, 0.694, 18.992], [-2.105, 6.568, 19.013], [1.9, 6.521, 18.988], [-0.07, 8.401, 19.009], [-2.133, 2.514, 19.015], [1.928, 2.544, 18.968], [1.935, 4.532, 21.022], [-0.092, 10.357, 21.018], [-2.109, 4.537, 21.01], [-0.083, 6.362, 21.008], [3.951, 6.356, 21.017], [-4.129, 6.371, 21.04], [-0.088, 2.698, 20.98], [-2.114, 8.532, 20.983], [1.93, 8.532, 20.996], [-0.083, 4.529, 23.004], [3.961, 4.537, 23.016], [-4.146, 4.513, 23.007], [-0.078, 0.718, 23.009], [-2.116, 6.537, 23.001], [1.93, 6.547, 23.01], [-0.111, 8.354, 23.012], [-2.105, 2.522, 23.006], [1.952, 2.547, 23.012], [1.944, 4.598, 25.021], [-0.099, 10.341, 25.081], [-2.104, 4.479, 24.99], [-0.156, 6.384, 24.987], [4.014, 6.37, 25.007], [-4.126, 6.342, 24.976], [-0.015, 2.685, 25.015], [-2.145, 8.558, 25.067], [1.897, 8.506, 25.02]]}}, {"contact_face": "(001)", "contact_strains_percent": [0.7, -1.1], "area_angstrom2": 70.6, "formula": "Al46Ga62O105Ti18", "electron_barrier_eV": 0.1, "hole_barrier_eV": 4.09, "interface_energy_J_per_m2": -2.38, "rough_electron_barriers_at_the_semiconductors_upper_and_lower_faces_from_the_field_in_its_middle_eV": [0.24, -0.04], "k_mesh": [4, 4, 1], "largest_force_eV_per_angstrom": 0.104, "relaxation_settled": true, "thickest_mixed_layer_angstrom": 2.6, "contact_atoms": 64, "contact_atoms_over_3.6_angstrom_from_the_semiconductors": 36, "structure_from_the_learned_potential": {"lattice_angstrom": [[6.077, 5.808, 0.0], [-6.077, 5.808, 0.0], [5.635, -0.418, 39.804]], "species": ["Ti", "Ti", "Ti", "Al", "Ti", "Al", "Ti", "Ti", "Al", "O", "Al", "Al", "Al", "Al", "Al", "Al", "Al", "O", "O", "O", "O", "O", "O", "O", "Ga", "O", "Al", "Al", "Ga", "Ga", "Ga", "Ga", "O", "O", "O", "O", "O", "O", "O", "O", "Ga", "Ga", "Ga", "Ga", "Ga", "O", "Ga", "Ga", "Ga", "O", "O", "O", "O", "O", "O", "O", "O", "O", "O", "O", "O", "O", "O", "O", "Ga", "Ga", "Ga", "Ga", "Ga", "Ga", "Ga", "Ga", "O", "O", "O", "O", "O", "O", "O", "O", "Ga", "Ga", "Ga", "Ga", "Ga", "Ga", "Ga", "Ga", "O", "O", "O", "O", "O", "O", "O", "O", "O", "O", "O", "O", "O", "O", "O", "O", "Ga", "Ga", "Ga", "Ga", "Ga", "Ga", "Ga", "Ga", "O", "O", "O", "O", "O", "O", "O", "O", "Ga", "Ga", "Ga", "Ga", "Ga", "Ga", "Ga", "Ga", "O", "O", "O", "O", "O", "O", "O", "O", "O", "O", "O", "O", "O", "O", "Ga", "Ga", "O", "O", "Ga", "Ga", "Ga", "Ga", "Ga", "Ga", "O", "O", "O", "O", "O", "O", "O", "O", "Ga", "Ga", "Ga", "Ga", "Ga", "Ga", "O", "O", "O", "O", "Ga", "O", "O", "O", "Ga", "O", "Al", "Al", "Al", "O", "O", "O", "O", "O", "O", "O", "O", "Al", "Al", "Al", "Al", "Al", "Al", "Al", "Ga", "Ti", "Al", "Al", "Al", "Ti", "Ti", "Ti", "Ti", "Ti", "Al", "Al", "Al", "Al", "Al", "Al", "Al", "Al", "Al", "Ti", "Ti", "Ti", "Ti", "Ti", "Ti", "Al", "Al", "Al", "Al", "Al", "Al", "Al", "Al", "Al", "Al", "Al", "Al"], "cartesian_positions_angstrom": [[4.276, 6.196, -15.128], [0.383, 6.194, -14.993], [0.385, 2.419, -15.03], [-3.804, 6.224, -14.989], [0.411, 10.032, -14.948], [2.339, 4.335, -14.894], [-1.801, 4.247, -14.888], [-1.846, 8.21, -14.904], [2.404, 8.081, -14.811], [-0.513, 9.125, -13.287], [0.4, 4.422, -13.064], [2.001, 2.109, -13.045], [-3.717, 4.509, -13.046], [-1.701, 6.337, -13.025], [4.306, 4.577, -13.014], [-1.37, 1.835, -13.023], [0.65, 7.774, -12.868], [-4.24, 4.576, -11.297], [0.939, 4.472, -11.274], [1.623, 7.505, -11.29], [-1.692, 7.042, -11.22], [4.084, 4.303, -11.219], [-1.185, 1.571, -11.182], [1.704, 1.931, -11.083], [-3.21, 3.058, -10.7], [-1.554, 4.03, -10.696], [-0.022, 3.001, -10.654], [-2.646, 8.498, -10.662], [1.452, 5.966, -10.2], [4.541, 5.785, -10.124], [-4.538, 5.991, -10.132], [-1.521, 5.7, -9.903], [2.984, 5.903, -9.173], [0.01, 0.042, -9.152], [0.046, 5.913, -9.023], [-3.095, 5.933, -9.006], [2.976, 8.659, -8.866], [-0.024, 8.727, -8.941], [-2.962, 8.721, -8.943], [0.074, 2.848, -8.895], [-1.516, 2.924, -7.874], [1.414, 8.744, -7.855], [1.597, 2.937, -7.832], [-1.433, 8.746, -7.827], [3.03, 5.796, -7.078], [-1.509, 4.58, -7.139], [0.0, 11.565, -7.063], [0.022, 5.782, -7.048], [-3.055, 5.759, -7.03], [4.536, 4.601, -7.078], [1.548, 4.562, -7.05], [-4.569, 4.562, -7.011], [4.568, 7.149, -6.952], [1.527, 7.148, -6.896], [-4.556, 7.156, -6.916], [-1.531, 7.149, -6.892], [-3.036, 5.954, -5.079], [-0.004, 0.155, -5.088], [-0.002, 5.948, -5.088], [3.048, 5.962, -5.087], [-3.038, 8.578, -4.931], [0.0, 2.77, -4.931], [0.0, 8.578, -4.931], [3.038, 8.578, -4.931], [-1.519, 7.369, -4.864], [1.519, 1.561, -4.864], [1.519, 7.369, -4.864], [-1.519, 1.561, -4.864], [-3.038, 4.38, -4.054], [0.0, 10.188, -4.054], [0.0, 4.38, -4.054], [3.038, 4.38, -4.054], [-1.519, 4.423, -3.02], [-4.557, 4.423, -3.02], [1.519, 4.423, -3.02], [4.557, 4.423, -3.02], [-1.519, 7.234, -2.931], [-4.557, 7.234, -2.931], [1.519, 7.234, -2.931], [4.557, 7.234, -2.931], [0.0, 7.276, -1.897], [-3.038, 7.276, -1.897], [3.038, 7.276, -1.897], [0.0, 1.469, -1.897], [-1.519, 4.288, -1.087], [1.519, 10.096, -1.087], [1.519, 4.288, -1.087], [-1.519, 10.096, -1.087], [0.0, 3.079, -1.02], [-3.038, 3.079, -1.02], [3.038, 3.079, -1.02], [0.0, 8.886, -1.02], [0.0, 5.69, -0.913], [-3.038, 5.69, -0.913], [3.038, 5.69, -0.913], [0.0, 11.498, -0.913], [-1.519, 4.504, 0.913], [-4.557, 4.504, 0.913], [1.519, 4.504, 0.913], [4.557, 4.504, 0.913], [-1.519, 7.116, 1.02], [-4.557, 7.116, 1.02], [1.519, 7.116, 1.02], [4.557, 7.116, 1.02], [0.0, 5.907, 1.087], [-3.038, 5.907, 1.087], [3.038, 5.907, 1.087], [0.0, 0.099, 1.087], [-1.519, 2.918, 1.897], [1.519, 8.726, 1.897], [1.519, 2.918, 1.897], [-1.519, 8.726, 1.897], [0.0, 2.961, 2.931], [-3.038, 2.961, 2.931], [3.038, 2.961, 2.931], [0.0, 8.769, 2.931], [0.0, 5.772, 3.02], [-3.038, 5.772, 3.02], [3.038, 5.772, 3.02], [0.0, 11.58, 3.02], [1.519, 5.814, 4.054], [-1.519, 5.814, 4.054], [4.557, 5.814, 4.054], [-4.557, 5.814, 4.054], [0.0, 2.826, 4.864], [3.038, 8.634, 4.864], [-3.038, 8.634, 4.864], [0.0, 8.634, 4.864], [1.519, 1.616, 4.931], [-1.519, 1.616, 4.931], [-1.519, 7.424, 4.931], [1.519, 7.424, 4.931], [1.523, 4.23, 5.087], [-1.519, 4.234, 5.082], [-1.526, 10.044, 5.079], [1.524, 10.056, 5.096], [-0.019, 8.873, 6.89], [-3.011, 3.055, 6.898], [3.029, 3.03, 6.967], [0.004, 3.027, 6.941], [-0.021, 5.62, 6.998], [3.041, 5.607, 7.035], [-4.551, 4.473, 7.038], [4.56, 4.43, 7.034], [-3.016, 5.653, 7.121], [-0.005, 11.468, 7.088], [1.502, 4.415, 7.054], [-1.516, 4.42, 7.058], [-0.066, 7.258, 7.755], [3.098, 7.255, 7.765], [-3.05, 7.27, 7.973], [0.046, 1.468, 7.938], [1.514, 7.268, 8.73], [-1.464, 7.339, 8.976], [1.534, 10.096, 8.99], [-1.531, 10.15, 9.05], [1.521, 1.524, 9.057], [1.446, 4.38, 9.085], [-1.489, 4.25, 9.086], [4.534, 7.289, 8.963], [0.021, 10.162, 9.998], [3.002, 4.226, 9.988], [-3.034, 4.426, 10.018], [-0.026, 4.21, 10.174], [1.461, 7.247, 10.518], [-1.556, 7.385, 10.911], [-2.935, 6.011, 10.936], [2.967, 5.979, 10.952], [-6.007, 5.881, 11.032], [0.123, 8.573, 11.045], [4.738, 7.116, 10.827], [0.019, 5.929, 11.122], [-3.043, 8.603, 11.143], [2.713, 8.711, 11.154], [-4.484, 7.171, 11.118], [-0.023, 2.645, 11.201], [1.584, 8.949, 12.582], [2.663, 5.814, 12.722], [-0.018, 5.95, 13.003], [1.437, 7.149, 13.011], [4.211, 6.105, 13.322], [-1.226, 7.483, 13.191], [-4.13, 6.573, 13.203], [1.398, 4.715, 13.276], [0.342, 9.908, 13.455], [-1.451, 5.039, 13.454], [-3.334, 3.232, 13.937], [-2.524, 6.48, 14.017], [-5.214, 5.636, 14.285], [-0.775, 8.829, 14.488], [-1.953, 3.968, 14.803], [1.787, 3.903, 14.877], [4.107, 5.845, 15.088], [1.93, 7.802, 15.037], [-0.202, 2.004, 15.278], [3.825, 3.844, 16.819], [1.857, 5.783, 16.837], [1.948, 1.91, 16.826], [-4.214, 3.908, 16.92], [-2.3, 5.781, 16.908], [-0.024, 7.755, 16.905], [-0.005, 0.02, 16.938], [-0.057, 3.853, 16.973], [3.806, 7.749, 17.039], [-0.204, 9.674, 18.877], [-0.204, 5.807, 18.876], [-0.202, 1.925, 18.934], [-2.103, 3.886, 18.922], [3.974, 5.775, 18.882], [-2.087, 7.742, 18.854], [1.906, 3.849, 18.853], [-4.181, 5.825, 18.885], [1.868, 7.725, 18.896], [0.001, 3.857, 20.881], [-0.022, -0.007, 20.889], [-0.013, 7.741, 20.872], [3.787, 3.866, 20.874], [-2.268, 5.807, 20.886], [3.784, 7.728, 20.88], [1.899, 1.932, 20.873], [-4.187, 3.873, 20.865], [1.89, 5.79, 20.892], [-0.221, 9.698, 22.841], [-0.176, 5.791, 22.851], [-0.202, 1.913, 22.882], [-2.077, 3.836, 22.847], [3.948, 5.808, 22.898], [-2.09, 7.754, 22.844], [1.904, 3.83, 22.91], [-4.195, 5.804, 22.864], [1.888, 7.765, 22.883]]}, "structure_relaxed_in_r2scan": {"lattice_angstrom": [[6.077, 5.808, 0.0], [-6.077, 5.808, 0.0], [5.674, -0.581, 39.863]], "species": ["Ti", "Ti", "Ti", "Al", "Ti", "Al", "Ti", "Ti", "Al", "O", "Al", "Al", "Al", "Al", "Al", "Al", "Al", "O", "O", "O", "O", "O", "O", "O", "Ga", "O", "Al", "Al", "Ga", "Ga", "Ga", "Ga", "O", "O", "O", "O", "O", "O", "O", "O", "Ga", "Ga", "Ga", "Ga", "Ga", "O", "Ga", "Ga", "Ga", "O", "O", "O", "O", "O", "O", "O", "O", "O", "O", "O", "O", "O", "O", "O", "Ga", "Ga", "Ga", "Ga", "Ga", "Ga", "Ga", "Ga", "O", "O", "O", "O", "O", "O", "O", "O", "Ga", "Ga", "Ga", "Ga", "Ga", "Ga", "Ga", "Ga", "O", "O", "O", "O", "O", "O", "O", "O", "O", "O", "O", "O", "O", "O", "O", "O", "Ga", "Ga", "Ga", "Ga", "Ga", "Ga", "Ga", "Ga", "O", "O", "O", "O", "O", "O", "O", "O", "Ga", "Ga", "Ga", "Ga", "Ga", "Ga", "Ga", "Ga", "O", "O", "O", "O", "O", "O", "O", "O", "O", "O", "O", "O", "O", "O", "Ga", "Ga", "O", "O", "Ga", "Ga", "Ga", "Ga", "Ga", "Ga", "O", "O", "O", "O", "O", "O", "O", "O", "Ga", "Ga", "Ga", "Ga", "Ga", "Ga", "O", "O", "O", "O", "Ga", "O", "O", "O", "Ga", "O", "Al", "Al", "Al", "O", "O", "O", "O", "O", "O", "O", "O", "Al", "Al", "Al", "Al", "Al", "Al", "Al", "Ga", "Ti", "Al", "Al", "Al", "Ti", "Ti", "Ti", "Ti", "Ti", "Al", "Al", "Al", "Al", "Al", "Al", "Al", "Al", "Al", "Ti", "Ti", "Ti", "Ti", "Ti", "Ti", "Al", "Al", "Al", "Al", "Al", "Al", "Al", "Al", "Al", "Al", "Al", "Al"], "cartesian_positions_angstrom": [[4.212, 6.232, -15.013], [0.276, 6.239, -14.921], [0.28, 2.437, -14.901], [-3.885, 6.258, -14.891], [0.357, 10.065, -14.838], [2.251, 4.382, -14.839], [-1.869, 4.331, -14.863], [-1.936, 8.259, -14.78], [2.309, 8.126, -14.823], [-0.473, 9.219, -13.2], [0.348, 4.48, -12.984], [1.996, 2.21, -12.957], [-3.643, 4.388, -12.941], [-1.701, 6.353, -12.962], [4.225, 4.548, -12.919], [-1.627, 1.866, -12.842], [0.616, 7.783, -12.782], [-4.228, 4.671, -11.262], [1.003, 4.457, -11.237], [1.324, 7.492, -11.153], [-1.731, 6.989, -11.158], [4.109, 4.285, -11.116], [-0.952, 1.461, -11.119], [1.74, 1.955, -11.01], [-3.175, 2.974, -10.86], [-1.453, 4.004, -10.583], [0.049, 2.972, -10.621], [-2.622, 8.48, -10.621], [1.425, 5.961, -10.154], [4.57, 5.784, -10.065], [-4.543, 6.014, -10.079], [-1.523, 5.658, -9.851], [2.986, 5.891, -9.122], [0.026, 0.015, -9.041], [0.038, 5.888, -8.938], [-3.093, 5.93, -8.936], [2.977, 8.655, -8.931], [-0.045, 8.731, -8.879], [-2.943, 8.706, -8.884], [0.114, 2.83, -8.842], [-1.528, 2.922, -7.935], [1.448, 8.739, -7.894], [1.617, 2.931, -7.792], [-1.434, 8.746, -7.768], [3.033, 5.805, -7.088], [-1.512, 4.535, -7.064], [0.008, 11.548, -7.059], [0.025, 5.752, -7.029], [-3.051, 5.727, -7.014], [4.531, 4.594, -6.986], [1.565, 4.547, -6.972], [-4.561, 4.529, -6.952], [4.558, 7.163, -6.922], [1.534, 7.151, -6.865], [-4.544, 7.147, -6.854], [-1.529, 7.136, -6.833], [-3.034, 5.959, -5.034], [-0.005, 0.162, -5.049], [0.003, 5.955, -5.046], [3.048, 5.976, -5.04], [-3.038, 8.578, -4.931], [0.0, 2.77, -4.931], [0.0, 8.578, -4.931], [3.038, 8.578, -4.931], [-1.519, 7.369, -4.864], [1.519, 1.561, -4.864], [1.519, 7.369, -4.864], [-1.519, 1.561, -4.864], [-3.038, 4.38, -4.054], [0.0, 10.188, -4.054], [0.0, 4.38, -4.054], [3.038, 4.38, -4.054], [-1.519, 4.423, -3.02], [-4.557, 4.423, -3.02], [1.519, 4.423, -3.02], [4.557, 4.423, -3.02], [-1.519, 7.234, -2.931], [-4.557, 7.234, -2.931], [1.519, 7.234, -2.931], [4.557, 7.234, -2.931], [0.0, 7.276, -1.897], [-3.038, 7.276, -1.897], [3.038, 7.276, -1.897], [0.0, 1.469, -1.897], [-1.519, 4.288, -1.087], [1.519, 10.096, -1.087], [1.519, 4.288, -1.087], [-1.519, 10.096, -1.087], [0.0, 3.079, -1.02], [-3.038, 3.079, -1.02], [3.038, 3.079, -1.02], [0.0, 8.886, -1.02], [0.0, 5.69, -0.913], [-3.038, 5.69, -0.913], [3.038, 5.69, -0.913], [0.0, 11.498, -0.913], [-1.519, 4.504, 0.913], [-4.557, 4.504, 0.913], [1.519, 4.504, 0.913], [4.557, 4.504, 0.913], [-1.519, 7.116, 1.02], [-4.557, 7.116, 1.02], [1.519, 7.116, 1.02], [4.557, 7.116, 1.02], [0.0, 5.907, 1.087], [-3.038, 5.907, 1.087], [3.038, 5.907, 1.087], [0.0, 0.099, 1.087], [-1.519, 2.918, 1.897], [1.519, 8.726, 1.897], [1.519, 2.918, 1.897], [-1.519, 8.726, 1.897], [0.0, 2.961, 2.931], [-3.038, 2.961, 2.931], [3.038, 2.961, 2.931], [0.0, 8.769, 2.931], [0.0, 5.772, 3.02], [-3.038, 5.772, 3.02], [3.038, 5.772, 3.02], [0.0, 11.58, 3.02], [1.519, 5.814, 4.054], [-1.519, 5.814, 4.054], [4.557, 5.814, 4.054], [-4.557, 5.814, 4.054], [0.0, 2.826, 4.864], [3.038, 8.634, 4.864], [-3.038, 8.634, 4.864], [0.0, 8.634, 4.864], [1.519, 1.616, 4.931], [-1.519, 1.616, 4.931], [-1.519, 7.424, 4.931], [1.519, 7.424, 4.931], [1.52, 4.222, 5.028], [-1.52, 4.223, 5.026], [-1.52, 10.035, 5.029], [1.52, 10.038, 5.031], [-0.006, 8.879, 6.846], [-3.036, 3.064, 6.856], [3.044, 3.06, 6.871], [0.001, 3.052, 6.866], [-0.017, 5.648, 6.914], [3.022, 5.639, 6.949], [-4.56, 4.474, 7.021], [4.564, 4.479, 7.032], [-3.011, 5.644, 6.975], [0.003, 11.488, 6.949], [1.498, 4.442, 7.032], [-1.508, 4.416, 7.056], [-0.006, 7.265, 7.744], [3.128, 7.263, 7.807], [-3.032, 7.267, 7.81], [-0.043, 1.466, 7.899], [1.531, 7.286, 8.758], [-1.487, 7.306, 8.824], [1.504, 10.19, 8.947], [-1.514, 10.219, 9.005], [1.538, 1.524, 8.849], [1.435, 4.377, 8.987], [-1.488, 4.334, 9.064], [4.543, 7.318, 8.898], [0.012, 10.278, 10.048], [2.997, 4.356, 9.943], [-3.058, 4.5, 9.982], [-0.005, 4.291, 10.155], [1.483, 7.338, 10.578], [-1.544, 7.41, 10.744], [-2.94, 6.092, 10.885], [2.67, 5.857, 11.017], [-5.815, 5.971, 11.089], [-0.005, 8.569, 10.878], [5.098, 7.272, 11.984], [-0.063, 5.992, 11.153], [-2.996, 8.63, 10.958], [2.582, 8.904, 11.153], [-4.44, 7.3, 10.766], [0.244, 2.789, 11.187], [1.879, 9.043, 12.744], [2.792, 5.74, 12.77], [0.033, 6.075, 13.018], [1.569, 7.233, 13.065], [4.088, 4.832, 13.546], [-1.114, 7.639, 13.322], [-3.866, 6.546, 13.599], [1.372, 4.835, 13.425], [0.605, 9.97, 13.516], [-1.341, 5.19, 13.658], [-3.101, 3.207, 14.083], [-2.292, 6.653, 14.329], [-4.888, 5.55, 14.585], [-0.923, 9.233, 14.191], [-1.785, 4.039, 14.941], [1.634, 3.885, 14.937], [4.044, 5.662, 15.216], [2.054, 7.688, 15.021], [-0.275, 1.844, 15.248], [3.746, 3.679, 16.948], [1.784, 5.66, 16.984], [1.862, 1.764, 16.939], [-4.245, 3.784, 16.984], [-2.312, 5.663, 17.111], [-0.106, 7.645, 16.919], [-0.078, -0.114, 17.045], [-0.115, 3.688, 17.096], [3.781, 7.584, 17.107], [-0.248, 9.54, 18.972], [-0.237, 5.694, 18.987], [-0.245, 1.783, 19.054], [-2.16, 3.739, 19.032], [3.923, 5.642, 19.015], [-2.127, 7.623, 18.996], [1.85, 3.722, 18.982], [-4.239, 5.688, 19.0], [1.819, 7.608, 18.974], [-0.048, 3.747, 20.992], [-0.053, -0.139, 21.005], [-0.038, 7.622, 20.989], [3.726, 3.738, 20.992], [-2.318, 5.674, 20.993], [3.727, 7.603, 20.981], [1.844, 1.804, 20.999], [-4.227, 3.742, 20.993], [1.84, 5.676, 20.994], [-0.261, 9.564, 22.958], [-0.216, 5.671, 22.977], [-0.249, 1.808, 22.989], [-2.112, 3.714, 22.978], [3.915, 5.705, 22.998], [-2.137, 7.618, 22.964], [1.845, 3.713, 23.008], [-4.23, 5.676, 22.994], [1.846, 7.642, 23.007]]}}], "notes_on_the_results": {"notes": ["in cells 1, 2 and 3 one or more of the contact's atoms have at least four O neighbours, as in their oxide, which the mixed layer's thickness can miss; the barrier is that of this reacted interface", "in cells 1, 2 and 3 the two interfaces together hold much more O than the semiconductor's formula gives, as the search could add and remove atoms; a real contact with less O to draw on could have another barrier", "at electron barriers under 0.31 eV the Fermi level is inside r²SCAN's own conduction band, whose electrons may hold the barrier up", "in all of its cells the two crystals have mixed, so the interface isn't abrupt: the barrier there is that of the mixed layer found, and not of the contact's own crystal and face, and the interface energy includes the heat of that reaction, as far as this thin cell and short search let it go", "the search could add or remove atoms at the chemical potentials given, as if from a reservoir, and the interface energy includes what that gained; had the two crystals been their only source, with pure elements left over, the same cells would give 0.03 J/m², or less if those elements reacted in turn", "the valence edge is the highest level on the k-mesh, without spin–orbit coupling, so the gap and the hole barrier may be a little over this method's converged values"]}, "run_times": ["structure search with the learned potential PET-MAD, 7 runs (231 to 253 atoms): 832 to 1,446 s each on 16 vCPUs (AMD EPYC, Intel Xeon).", "r²SCAN relaxation, 3 runs (231 to 242 atoms): 347 to 957 s each on 16 vCPUs (AMD EPYC, Intel Xeon).", "r²SCAN single point (242 atoms): 581 s on 60 vCPUs (AMD EPYC).", "r²SCAN single point (239 atoms): 239 s on 60 vCPUs (AMD EPYC).", "r²SCAN single point (231 atoms): 830 s on 16 vCPUs (Intel Xeon)."]}